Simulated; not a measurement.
{"formula": "Sr2Mn2SnO8", "space_group": "C2/m", "property": "effective masses", "method": {"name": "r²SCAN+U without spin–orbit coupling or phonons, as the bare bands' conductivity masses, averaged over each edge's carriers at 300 K", "program": "The DFT code and BoltzTraP2 26.3.1"}, "notes": ["A carrier's mass is the harmonic mean over directions.", "The distance to the next band is the least at one k-point, among the states within 0.1 eV of the edge.", "The moments are held in their order, which a real crystal may have lost at 300 K. Another order, even of nearly the same energy, can halve or double a heavy mass.", "Values are capped at 50 mₑ. A heavier mass is only rough, and the interpolation's noise can make it far too light.", "These masses can depend strongly on the U, and with the same U two codes differed by a quarter in one of our tests. Real carriers in such a crystal may hop as small polarons, which are left out.", "The remaining notes are on the crystal's structure and ground state.", "In our tests on oxides, the gap in r²SCAN with a U missed measured ones by 0.5 eV on average, and was about as often too wide as too narrow.", "r²SCAN+U can choose the wrong magnetic order, or give one to a crystal that really has none."], "caution": "Some of these results are doubtful; see the notes after them.", "values": {"electron_mass_mₑ": 2.4, "electron_masses_by_direction_mₑ": {"along b": 0.98, "along a": 4.1, "normal to the ab plane": "over 50"}, "electron_density_of_states_mass_mₑ": 5.1, "effective_density_of_conduction_states_at_300_K_per_cm3": 2.9e+20, "distance_to_the_next_conduction_band_of_its_spin_eV": 0.19, "hole_mass_mₑ": 4.3, "hole_masses_by_direction_mₑ": {"along b": 2.0, "along a": 7.4, "normal to the ab plane": 13}, "hole_density_of_states_mass_mₑ": 3.9, "effective_density_of_valence_states_at_300_K_per_cm3": 1.9e+20, "distance_to_the_next_valence_band_of_its_spin_eV": 0.09}, "structure": {"cell": {"a": 11.716, "b": 5.927, "c": 5.321, "beta": 109.77}, "sites": [["Sr", "4i", 0.2775, 0, 0.3213], ["Mn", "4g", 0, 0.2605, 0], ["Sn", "2c", 0, 0, 0.5], ["O", "4i", 0.0936, 0, 0.9122], ["O", "4i", 0.405, 0, 0.0445], ["O", "8j", 0.0973, 0.2323, 0.368]], "relaxed_in": "r²SCAN+U (U = 1.7 eV on Mn)", "starting_structure": "a calculated one from the Open Quantum Materials Database"}, "ground_state": {"method": "r²SCAN+U", "program": "dft", "energy_above_hull_meV_per_atom": 53, "magnetic_order": "antiferromagnetic"}, "notes_on_the_results": {"notes": ["Electrons: 0.98 mₑ along b, 4.06 along a and 88 normal to the ab plane, with a harmonic mean of 2.36. Their density-of-states mass, with all bands and valleys, is 5.06 mₑ. At the edge's own wavevector, the next band of its spin lies 0.35 eV higher. Among the states within 0.1 eV of the edge, that vertical distance falls to about 0.19 eV.", "The magnetic cell is twice as large as the crystal's primitive cell. That folds the bands, so the next band can be the same one, brought from another wavevector."], "on_the_method": {"known_error": "We have no test on magnets or on bands as narrow as its holes', whose masses depend strongly on the functional and the U, and whose real carriers often hop as small polarons."}}, "run_times": {"this_property": ["r²SCAN+U single point with band energies, 6 runs (26 atoms, 120 k-points, spin-polarised): from 18 s (bands at 1 k-point) to 81 s (bands at 278 k-points) on 16 vCPUs (AMD EPYC), summing to 5.3 min.", "BoltzTraP2, band interpolation and Boltzmann transport (26 atoms, 16 bands, 559 irreducible k-points): 9 s on 4 vCPUs (Intel Xeon).", "Together these used 85 vCPU-minutes."]}}